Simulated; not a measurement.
{"formula": "SrCa2SnSe4", "space_group": "P2/m", "property": "Mössbauer parameters", "of": {"nucleus": "119Sn"}, "method": {"name": "r²SCAN+rVV10", "program": "dft", "known_error": "In our tests its isomer shifts missed 27 measured ones by 0.12 mm/s on average, and its splittings were typically a quarter off, and too large for tin(II)."}, "notes": ["The parameters are for atoms at rest. Velocities are for the γ ray of 23.87 keV. The splitting has the sign of eQVzz, for the excited level's tabulated quadrupole moment Q of −132 mb (Stone, IAEA, INDC(NDS)-0833, 2021).", "The isomer shift is against CaSnO₃ or SnO₂, from the density at the nucleus by a straight line that is fitted to the measured shifts of 27 sites. How well it ranks similar crystals hasn't been tested.", "Spin–orbit coupling is left out, which can move the gradients at and beside Sn. In our tests it moved some heavy elements' by next to nothing, and Bi's in Bi₂Se₃ by over half.", "The remaining notes are on the crystal's structure and ground state.", "The gap in r²SCAN+rVV10 is typically 20 to 30% too narrow, by our tests."], "structure": {"cell": {"a": 7.366, "b": 4.256, "c": 7.42, "beta": 109.37}, "sites": [["Sr", "1a", 0, 0, 0], ["Ca", "1f", 0, 0.5, 0.5], ["Ca", "1g", 0.5, 0, 0.5], ["Sn", "1e", 0.5, 0.5, 0], ["Se", "2m", 0.2496, 0, 0.7401], ["Se", "2n", 0.2567, 0.5, 0.2617]], "relaxed_in": "r²SCAN+rVV10", "starting_structure": "a calculated one from the Alexandria database"}, "values": {"sites": {"Sn": {"isomer_shift_mm_per_s": 4.01, "quadrupole_splitting_mm_per_s": -0.03, "Vzz_1e21_V_per_m2": 0.31, "asymmetry": 0.37, "Vzz_axis": "at 47° to its shortest bond (to Se)"}}}, "ground_state": {"method": "r²SCAN+rVV10", "program": "dft", "energy_above_hull_meV_per_atom": 42, "magnetic_order": "none"}, "notes_on_the_results": {"notes": ["By Löwdin's projections, Sn's valence shell holds 1.92 s and 1.59 p electrons, of which the p orbital along the axis of Vzz holds 0.53 electrons, and the two across it 0.53 each on average. These counts move charge from anions to cations, so they compare only between sites with like neighbours, and to about 0.03 electron. In our tests an imbalance of under 0.2 electron followed the gradient poorly. In a few test crystals an s electron was worth about +3.6 mm/s of shift, and a p electron −0.4."]}, "run_times": {"this_property": ["r²SCAN+rVV10 single point with electric field gradients (8 atoms, 168 k-points): 25 s on 4 vCPUs (AMD EPYC).", "r²SCAN+rVV10 single point (8 atoms, 168 k-points): 27 s on 4 vCPUs (AMD EPYC).", "Together these used 3.5 vCPU-minutes."]}}